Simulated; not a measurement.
{"formula": "Hf10FeSb5", "space_group": "I422", "property": "electric field gradients and quadrupole couplings", "method": {"name": "r²SCAN", "program": "dft", "known_error": "In our tests on 74 crystals, none a known magnet or with a U, 83 quadrupole couplings lay typically 10% from the measured ones, but small ones can be far off, and in four salts with nearly degenerate d orbitals Fe's Mössbauer splittings were mostly 1.6 to 3 times too large."}, "notes": ["The gradients are for atoms at rest. Vzz is the tensor's principal value of largest size. A coupling is the size of eQVzz/h, for the isotope's tabulated quadrupole moment Q (Stone, IAEA, INDC(NDS)-0833, 2021). A site's number counts its element's sites in the structure's order.", "Spin–orbit coupling is left out, which can move the gradients at and beside Hf and Sb. In our tests it moved some heavy elements' by next to nothing, and Bi's in Bi₂Se₃ by over half.", "The gradients are those of the magnetic state, whose order, uneven filling of the orbitals or slight distortion can give a site a gradient or an asymmetry that the structure's symmetry forbids. Where it makes a site's atoms differ, the largest is given. An NQR line leaves out the hyperfine field of that order, which would split it.", "The remaining notes are on the crystal's structure and ground state.", "r²SCAN can give a metal moments that are too large, or that the real one lacks, and can choose the wrong order."], "caution": "Some of these results are doubtful; see the notes after them.", "values": {"sites": {"Hf1": {"Vzz_1e21_V_per_m2": 3.07, "asymmetry": 0.86, "isotope": "177Hf", "quadrupole_coupling_size_MHz": 250, "highest_NQR_line_MHz": 49.3}, "Hf2": {"Vzz_1e21_V_per_m2": -14.7, "asymmetry": 0.26, "isotope": "177Hf", "quadrupole_coupling_size_MHz": 1200, "highest_NQR_line_MHz": 255}, "Fe": {"Vzz_1e21_V_per_m2": 3.19, "asymmetry": 0.06}, "Sb1": {"Vzz_1e21_V_per_m2": 2.59, "asymmetry": 0.04, "Vzz_axis": "along c (towards a neighbouring Fe)", "isotope": "121Sb", "quadrupole_coupling_size_MHz": 34.0, "highest_NQR_line_MHz": 10.2}, "Sb2": {"Vzz_1e21_V_per_m2": 13.9, "asymmetry": 0.77, "Vzz_axis": "at 62° to its shortest bond (to Hf)", "isotope": "121Sb", "quadrupole_coupling_size_MHz": 183, "highest_NQR_line_MHz": 50.2}}}, "structure": {"cell": {"a": 10.973, "c": 5.551}, "sites": [["Hf", "4c", 0, 0.5, 0], ["Hf", "16k", 0.0757, 0.216, 0.7595], ["Fe", "2a", 0, 0, 0], ["Sb", "2b", 0, 0, 0.5], ["Sb", "8j", 0.336, 0.836, 0.25]], "relaxed_in": "r²SCAN", "starting_structure": "a calculated one, made by putting other elements into a structure from the Materials Project or the Crystallography Open Database and relaxing it with the learned potential PET-OMat"}, "ground_state": {"method": "r²SCAN", "program": "dft", "energy_above_hull_meV_per_atom": 0, "magnetic_order": "antiferromagnetic", "kind_of_order_is_decided_in_this_method": false}, "notes_on_the_results": {"notes": ["By Löwdin's projections, Sb1's p orbital along the axis of Vzz holds 1.23 electrons, and the two across it 1.22 each on average; Sb2's p orbital along the axis of Vzz holds 1.17 electrons, and the two across it 1.24 each on average. These counts move charge from anions to cations, so they compare only between sites with like neighbours, and to about 0.03 electron. In our tests an imbalance of under 0.2 electron followed the gradient poorly.", "At Hf1, Hf2 and Fe, a coarser mesh of k-points may change the gradient by up to a quarter, or by 0.04 × 10²¹ V/m² where it is small.", "Where the asymmetry is near 1, Vzz's sign and axis say little.", "The remaining notes are on the crystal's structure and ground state.", "The magnetic order is undecided, since the lowest states are too close to rank with confidence."]}, "run_times": {"this_property": ["r²SCAN single point with electric field gradients, 2 runs (32 atoms, spin-polarised): 12 min (80 k-points) and 17 min (180 k-points) on 16 vCPUs (Intel Xeon).", "r²SCAN single point (32 atoms, 160 k-points, spin-polarised): 42 min on 16 vCPUs (Intel Xeon).", "Together these used 19 vCPU-hours."]}}